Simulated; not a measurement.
{"formula": "C6H4N2O7", "space_group": "P2_1", "property": "band gap", "method": {"name": "HSE06, without phonons or spin–orbit coupling, but for the values that name the coupling", "program": "dft", "known_error": ""}, "notes": ["HSE06's band edges were sought on its k-mesh, at points where the ground state's bands lie at or near their edges, and where its own levels pointed to a narrower gap. So a place that symmetry doesn't fix is usually taken from those bands, and is only rough.", "Coordinates of k are in the reciprocal axes of the conventional cell."], "structure": {"cell": {"a": 6.384, "b": 4.774, "c": 11.51, "beta": 92.25}, "sites": [["C", "2a", 0.0629, 0, 0.3616], ["C", "2a", 0.0872, 0.3757, 0.2128], ["C", "2a", 0.115, 0.7987, 0.8305], ["C", "2a", 0.1346, 0.433, 0.6822], ["C", "2a", 0.1761, 0.2243, 0.3102], ["C", "2a", 0.2229, 0.5714, 0.7781], ["H", "2a", 0.2211, 0.2643, 0.6436], ["H", "2a", 0.2843, 0.9129, 0.4694], ["H", "2a", 0.3284, 0.595, 0.2084], ["H", "2a", 0.4441, 0.5915, 0.8901], ["O", "2a", 0.1291, 0.1485, 0.9684], ["O", "2a", 0.1404, 0.8474, 0.4491], ["O", "2a", 0.19, 0.5791, 0.1647], ["O", "2a", 0.3866, 0.8574, 0.9645], ["O", "2a", 0.408, 0.4828, 0.8174], ["O", "2a", 0.456, 0.1627, 0.4383], ["O", "2a", 0.4738, 0.4967, 0.3131], ["N", "2a", 0.2115, 0.9443, 0.926], ["N", "2a", 0.3746, 0.2967, 0.3554]], "relaxed_in": "r²SCAN+rVV10", "starting_structure": "a measured one from the Crystallography Open Database"}, "values": {"band_gap_eV": 3.09, "gap_type": "direct", "valence_top_at": "near k = (0, 0.43, 0.44)", "conduction_bottom_at": "near k = (0, 0.43, 0.44)", "least_direct_gap_eV": 3.09, "band_gap_with_spin_orbit_eV": 3.09}, "ground_state": {"method": "r²SCAN+rVV10", "program": "dft", "energy_above_hull_meV_per_atom": 500, "band_gap_eV": 2.32, "magnetic_order": "none"}, "notes_on_the_results": {"notes": ["The valence bands are as high at the zone-boundary point k = (0, 0.5, 0), to within 0.01 eV.", "The conduction bands are as low at a point near k = (0, 0.27, 0.46), to within 0.01 eV.", "Spin–orbit coupling doesn't change the gap in r²SCAN on this structure, and so is taken not to change HSE06's."]}, "run_times": {"this_property": ["HSE06 single point with band energies (38 atoms, 24 k-points, bands at 6 k-points): 40 s on 16 vCPUs (AMD EPYC).", "r²SCAN single point (38 atoms, 24 k-points): 19 s on 4 vCPUs (AMD EPYC).", "r²SCAN single point (38 atoms, 120 k-points): 19 s on 16 vCPUs (AMD EPYC).", "r²SCAN single point with band energies, 2 runs (38 atoms, 24 k-points): 15 s (bands at 37 k-points) and 25 s (bands at 86 k-points) on 16 vCPUs (AMD EPYC).", "r²SCAN+SOC single point with band energies (38 atoms, 24 k-points, with a search for the band edges over many further k-points): 1.8 min on 16 vCPUs (AMD EPYC).", "Together these used 57 vCPU-minutes.", "Of these, the runs added for a study of the band edges with spin–orbit coupling (methods run: r²SCAN, r²SCAN+SOC) used 46 vCPU-minutes.", "A calculation may also rest on runs that weren't added for it."]}}